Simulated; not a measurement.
{"formula": "Cr3GeN", "space_group": "P-42_1m", "property": "vacancy", "of": {"defect": "N vacancy", "charge": 0}, "method": {"name": "r²SCAN supercell, relaxed in a fixed cell", "program": "dft", "known_error": "In 25 pure metals the vacancy's energy was 0.3 eV from the measured one on average and up to 1.1 eV off; no alloy or metallic compound was checked, and of magnetic compounds only two oxides, whose O vacancies were 0.3 and 0.9 eV too high."}, "notes": ["It is in an antiferromagnetic supercell of 80 atoms that repeats every 11.2 Å.", "In the compound the chemical potential of N is at most its element's, and wherever it is lower, the vacancy costs less by as much.", "The remaining notes are on the crystal's structure and ground state.", "A real form can lie above another if it is made at high pressure or temperature. DFT can also misrank two forms, as r²SCAN puts rutile above anatase, and hcp Co above bcc.", "r²SCAN can give a metal moments that are too large, or that the real one lacks, and can choose the wrong order.", "r²SCAN's large moments on Cr made several metals' volumes over 5% too large in our tests.", "r²SCAN puts the magnetic metals Cr, Fe and Co too low in energy beside many of their compounds, so this crystal's energy above the hull may be too high."], "caution": "The crystal's structure or ground state is in some doubt; see the notes after the results.", "values": {"formation_energy_with_its_atom_put_in_its_element_eV": 2.39, "the_same_with_no_atom_moved_eV": 2.56, "element_as": "N₂ molecules", "change_of_net_moment_muB": 0.0}, "structure": {"cell": {"a": 5.583, "c": 4.032}, "sites": [["Cr", "2a", 0, 0, 0], ["Cr", "4e", 0.2135, 0.7135, 0.4344], ["Ge", "2c", 0, 0.5, 0.9504], ["N", "2b", 0, 0, 0.5]], "relaxed_in": "r²SCAN", "starting_structure": "a measured one from the Crystallography Open Database"}, "ground_state": {"method": "r²SCAN", "program": "dft", "energy_above_hull_meV_per_atom": 33, "magnetic_order": "antiferromagnetic"}, "notes_on_the_results": {"notes": ["Relaxing moves the nearest atoms: 6 Cr by 0.06 Å inwards on average.", "A learned potential (PET-OMat) gave DFT its first guess. It also pushed the atoms around this vacancy to look for other minima, and the lowest that it reached in that way led DFT to a higher form. Also relaxed: the same site from a pushed guess, 2.46 eV higher (its largest move is N's 1.94 Å and its shortest new contact is Ge–N at 1.87 Å). That comparison is only on the relaxation's coarser k-points.", "The remaining notes are on the crystal's structure and ground state.", "Its volume ends 8% larger than in the measured structure from which it began, which is beyond the usual error.", "Another structure of this formula, one built by analogy with a form of V₃GeN, in space group Cmcm, lies 17 meV per atom below the crystal."]}, "run_times": {"this_property": ["The learned potential PET-OMat, relaxations of a supercell with a vacancy (79 atoms, 1 defect position): 1.8 min on 16 vCPUs (AMD EPYC).", "r²SCAN relaxation in a fixed cell, 3 runs (16 k-points, spin-polarised): from 1.9 min (80 atoms, 5 steps) to 9.2 min (79 atoms, 14 steps) on 16 vCPUs (AMD EPYC), summing to 14 min.", "r²SCAN single point, 3 runs (spin-polarised): from 35 s (20 atoms, 576 k-points) to 8.4 min (79 atoms, 144 k-points) on 16 vCPUs (AMD EPYC), summing to 10 min.", "r²SCAN single point (20 atoms, 64 k-points, spin-polarised): 21 s on 4 vCPUs (AMD EPYC).", "Together these used 6.9 vCPU-hours.", "Its runs, timed or not, include those on the perfect crystal, but not any shared ones behind its element's energy."]}}